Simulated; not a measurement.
{"material": "Ti₂Ga₃ on InGaAs₂(110)", "family": "metallic compounds on III–V and II–VI semiconductors", "design": {"semiconductor": "InGaAs2", "face": "(110)", "contact": "Ti2Ga3"}, "name": "Ti₂Ga₃ on InGaAs₂(110)", "semiconductor": "InGaAs2", "semiconductor_face": "(110)", "contact": "Ti2Ga3", "contact_structure": "relaxed from COD 1522704", "contact_space_group": "P4/m", "spin": "none, so any magnetic order is left out", "terminating_element": null, "segregated_element": null, "method": "Periodic cells of alternating semiconductor and contact, each with two interfaces and its own orientation of the contact, which takes the strain. The learned potential PET-MAD chose each cell's endings and arrangement. Our DFT code then relaxed all but the semiconductor's middle in r²SCAN (PAW, 480 eV). A barrier joins r²SCAN's Fermi level to the bulk's HSE06 band edges through the electrostatic potential in that middle, with spin–orbit coupling in the valence edge. It and the interface energy are means of the cell's two interfaces. The interface energy is against the bulk semiconductor and the strained contact, whose strain energy is the learned potential's, at the chemical potentials given, which are in the middle of any range that is left free, and against the pure element for any added atoms. That with no reservoir has each cell at the potentials that favour it least, of those that the two crystals allow with the difference between the two mixed elements held as given. A relaxation has settled once its forces are under 0.12 eV/Å and the next step promises under 0.03 eV, or once they are under 0.35 eV/Å and two steps have gained under 0.03 eV.", "check_against_measurements": {"summary": "This method failed its comparison with measurements on such contacts. Against 47 published barriers of cleanly laid contacts on III–V crystals, nearly all pure metals and two on an antimony-covered face, it was 0.30 eV off (root mean square), and 0.19 eV too low on average. The difference between two contacts on one crystal was 0.22 eV off, which is worse than the 0.17 eV of predicting none, though the difference between two semiconductors under one metal did beat that. These compounds, the ordered alloys and interface energies are unchecked. So these values are this method's, and aren't known to be a real contact's.", "properties": {}}, "notes": ["arsenic's chemical potential is against its layers as r²SCAN relaxed them, which lie much further apart than in grey arsenic", "every interface is clean and at 0 K; the search lets the outer 3 to 4 Å of each crystal mix, which for a reactive metal can take up most or all of the contact, as that may be only 11 Å thick", "the search is short and can miss the lowest arrangement, and the barriers have no image lowering or band bending", "the k-mesh is shifted to leave out the zone's centre, so states at a band's very edge aren't sampled; a negative barrier means that the Fermi level lies in the band, and its size is rough", "VASP supplied the band edges' small steps from the k-mesh to the true extrema, and the spin–orbit shift", "the two mixed elements' chemical potentials differ as the energies of formation of InAs and GaAs do, or as nearly as the contact allows", "InGaAs₂ is an ordered crystal, which stands for the alloy with equal parts"], "caution": "Some of these results are doubtful; see the notes after them.", "electron_barrier_eV": -0.19, "hole_barrier_eV": 0.71, "hse06_band_gap_eV": 0.52, "interface_energy_J_per_m2": 0.6, "interface_energy_with_no_reservoir_J_per_m2": 1.03, "values_are": "means over the cells", "cells_without_a_result": 0, "barrier_standard_error_eV": 0.08, "barrier_standard_error_is": "from the 0.14 eV by which such a contact's cells usually scatter", "chemical_potentials_against_the_elements_eV": {"In": -0.36, "Ga": -0.49, "As": -0.36, "Ti": -0.54}, "cells": [{"contact_face": "(100)", "contact_strains_percent": [4.5, -5.1], "area_angstrom2": 49.2, "formula": "As26Ga42In12Ti22", "electron_barrier_eV": -0.13, "hole_barrier_eV": 0.65, "interface_energy_J_per_m2": 0.48, "rough_electron_barriers_at_the_semiconductors_upper_and_lower_faces_from_the_field_in_its_middle_eV": [-0.23, -0.02], "k_mesh": [4, 4, 1], "largest_force_eV_per_angstrom": 0.087, "relaxation_settled": true, "thickest_mixed_layer_angstrom": 0.0, "contact_atoms": 52, "contact_atoms_over_3.6_angstrom_from_the_semiconductors": 36, "structure_from_the_learned_potential": {"lattice_angstrom": [[4.154, 5.92, 0.0], [-4.154, 5.92, 0.0], [-0.003, 3.069, 42.547]], "species": ["Ga", "Ga", "Ti", "Ti", "Ga", "Ga", "Ti", "Ti", "Ga", "Ga", "Ti", "Ti", "As", "As", "As", "As", "Ga", "Ga", "As", "As", "In", "In", "Ga", "Ga", "As", "As", "As", "In", "As", "In", "Ga", "As", "Ga", "As", "As", "In", "As", "In", "Ga", "As", "Ga", "As", "As", "In", "As", "In", "Ga", "As", "Ga", "As", "As", "As", "In", "In", "Ga", "Ga", "As", "As", "As", "As", "In", "In", "Ga", "Ga", "Ti", "Ti", "Ga", "Ga", "Ti", "Ti", "Ga", "Ga", "Ti", "Ti", "Ga", "Ga", "Ti", "Ti", "Ga", "Ga", "Ga", "Ga", "Ga", "Ga", "Ti", "Ti", "Ga", "Ga", "Ti", "Ti", "Ga", "Ga", "Ti", "Ti", "Ga", "Ga", "Ti", "Ti", "Ga", "Ga", "Ga", "Ga"], "cartesian_positions_angstrom": [[0.011, 5.889, -17.032], [0.011, 11.809, -17.032], [-2.065, 7.702, -16.431], [2.089, 7.702, -16.431], [0.011, 3.41, -15.816], [0.011, 9.33, -15.816], [2.089, 5.175, -15.247], [-2.065, 5.175, -15.247], [0.013, 6.968, -14.617], [0.013, 1.048, -14.617], [2.089, 8.702, -13.756], [-2.065, 8.702, -13.756], [0.013, 10.429, -13.371], [0.013, 4.509, -13.371], [2.083, 7.336, -11.58], [-2.071, 7.337, -11.58], [0.005, 5.974, -11.283], [0.005, 11.894, -11.283], [0.006, 4.547, -9.298], [0.005, 10.467, -9.298], [2.082, 8.869, -9.419], [-2.073, 8.869, -9.419], [0.002, 11.849, -7.249], [0.002, 5.928, -7.249], [-2.074, 7.297, -7.298], [2.08, 7.297, -7.298], [0.0, 10.478, -5.193], [-2.077, 8.88, -5.193], [0.0, 4.557, -5.193], [-2.077, 2.96, -5.193], [-4.154, 5.92, -3.116], [-2.077, 7.283, -3.116], [0.0, 5.92, -3.116], [2.077, 7.283, -3.116], [0.0, 10.478, -1.038], [-2.077, 8.88, -1.038], [0.0, 4.557, -1.038], [-2.077, 2.96, -1.038], [-4.154, 5.92, 1.038], [-2.077, 7.283, 1.038], [0.0, 5.92, 1.038], [2.077, 7.283, 1.038], [0.0, 10.478, 3.116], [-2.077, 8.88, 3.116], [0.0, 4.557, 3.116], [-2.077, 2.96, 3.116], [-4.154, 5.92, 5.193], [-2.077, 7.283, 5.193], [0.0, 5.92, 5.193], [2.077, 7.283, 5.193], [-0.004, 10.458, 7.26], [-0.004, 4.538, 7.26], [-2.082, 8.896, 7.253], [2.072, 8.896, 7.253], [0.002, 11.827, 9.284], [0.002, 5.907, 9.284], [2.08, 7.262, 9.309], [-2.074, 7.262, 9.309], [-0.003, 5.251, 11.745], [-0.003, 11.172, 11.745], [2.083, 7.67, 11.875], [-2.071, 7.67, 11.875], [0.001, 9.079, 13.078], [0.001, 3.159, 13.078], [2.075, 5.027, 13.361], [-2.079, 5.027, 13.361], [0.0, 0.686, 14.324], [0.0, 6.606, 14.324], [2.078, 8.368, 14.619], [-2.076, 8.368, 14.619], [0.001, 4.236, 15.441], [0.001, 10.156, 15.441], [2.078, 6.034, 16.156], [-2.076, 6.034, 16.156], [-0.001, 1.884, 16.62], [-0.001, 7.804, 16.62], [-2.075, 3.488, 17.324], [2.079, 3.488, 17.324], [0.002, 5.324, 17.915], [0.002, 11.244, 17.915], [-2.063, 7.155, 18.553], [2.091, 7.155, 18.553], [0.004, 3.091, 19.208], [0.004, 9.011, 19.208], [-2.073, 4.92, 19.807], [2.082, 4.92, 19.807], [0.004, 6.545, 20.527], [0.004, 0.625, 20.527], [2.082, 8.298, 20.926], [-2.072, 8.298, 20.926], [0.006, 4.174, 21.703], [0.006, 10.095, 21.703], [-2.072, 5.974, 22.486], [2.083, 5.974, 22.486], [0.004, 1.807, 22.882], [0.004, 7.727, 22.882], [-2.071, 3.427, 23.584], [2.084, 3.427, 23.584], [0.007, 5.244, 24.193], [0.007, 11.164, 24.193], [-2.059, 7.122, 24.864], [2.095, 7.122, 24.864]]}, "structure_relaxed_in_r2scan": {"lattice_angstrom": [[4.154, 5.92, 0.0], [-4.154, 5.92, 0.0], [-0.007, 3.006, 42.501]], "species": ["Ga", "Ga", "Ti", "Ti", "Ga", "Ga", "Ti", "Ti", "Ga", "Ga", "Ti", "Ti", "As", "As", "As", "As", "Ga", "Ga", "As", "As", "In", "In", "Ga", "Ga", "As", "As", "As", "In", "As", "In", "Ga", "As", "Ga", "As", "As", "In", "As", "In", "Ga", "As", "Ga", "As", "As", "In", "As", "In", "Ga", "As", "Ga", "As", "As", "As", "In", "In", "Ga", "Ga", "As", "As", "As", "As", "In", "In", "Ga", "Ga", "Ti", "Ti", "Ga", "Ga", "Ti", "Ti", "Ga", "Ga", "Ti", "Ti", "Ga", "Ga", "Ti", "Ti", "Ga", "Ga", "Ga", "Ga", "Ga", "Ga", "Ti", "Ti", "Ga", "Ga", "Ti", "Ti", "Ga", "Ga", "Ti", "Ti", "Ga", "Ga", "Ti", "Ti", "Ga", "Ga", "Ga", "Ga"], "cartesian_positions_angstrom": [[0.011, 5.934, -17.015], [0.011, 11.854, -17.015], [-2.066, 7.757, -16.452], [2.088, 7.757, -16.452], [0.011, 3.437, -15.806], [0.011, 9.357, -15.806], [2.088, 5.211, -15.248], [-2.066, 5.211, -15.248], [0.011, 7.016, -14.586], [0.011, 1.096, -14.586], [2.087, 8.683, -13.76], [-2.067, 8.683, -13.76], [0.01, 10.423, -13.392], [0.01, 4.503, -13.392], [2.084, 7.317, -11.578], [-2.07, 7.317, -11.578], [0.007, 5.961, -11.281], [0.007, 11.881, -11.281], [0.005, 4.525, -9.282], [0.005, 10.445, -9.282], [2.082, 8.848, -9.41], [-2.072, 8.848, -9.41], [0.003, 11.841, -7.251], [0.003, 5.921, -7.251], [-2.074, 7.287, -7.288], [2.08, 7.287, -7.288], [0.0, 10.478, -5.193], [-2.077, 8.88, -5.193], [0.0, 4.557, -5.193], [-2.077, 2.96, -5.193], [-4.154, 5.92, -3.116], [-2.077, 7.283, -3.116], [0.0, 5.92, -3.116], [2.077, 7.283, -3.116], [0.0, 10.478, -1.038], [-2.077, 8.88, -1.038], [0.0, 4.557, -1.038], [-2.077, 2.96, -1.038], [-4.154, 5.92, 1.038], [-2.077, 7.283, 1.038], [0.0, 5.92, 1.038], [2.077, 7.283, 1.038], [0.0, 10.478, 3.116], [-2.077, 8.88, 3.116], [0.0, 4.557, 3.116], [-2.077, 2.96, 3.116], [-4.154, 5.92, 5.193], [-2.077, 7.283, 5.193], [0.0, 5.92, 5.193], [2.077, 7.283, 5.193], [-0.001, 10.462, 7.235], [-0.001, 4.541, 7.235], [-2.078, 8.896, 7.257], [2.076, 8.896, 7.257], [0.0, 11.842, 9.268], [0.0, 5.921, 9.268], [2.078, 7.275, 9.304], [-2.077, 7.275, 9.304], [0.001, 5.282, 11.725], [0.001, 11.202, 11.725], [2.079, 7.642, 11.89], [-2.076, 7.642, 11.89], [0.001, 9.104, 13.056], [0.001, 3.184, 13.056], [2.078, 5.078, 13.401], [-2.076, 5.078, 13.401], [0.002, 0.671, 14.368], [0.002, 6.591, 14.368], [2.079, 8.376, 14.657], [-2.076, 8.376, 14.657], [0.002, 4.226, 15.443], [0.002, 10.146, 15.443], [2.079, 6.02, 16.178], [-2.075, 6.02, 16.178], [0.002, 1.883, 16.62], [0.002, 7.803, 16.62], [-2.075, 3.467, 17.344], [2.079, 3.467, 17.344], [0.002, 5.306, 17.909], [0.002, 11.226, 17.909], [-2.076, 7.149, 18.544], [2.078, 7.149, 18.544], [0.003, 3.109, 19.216], [0.003, 9.029, 19.216], [-2.074, 4.939, 19.8], [2.08, 4.939, 19.8], [0.004, 6.522, 20.554], [0.004, 0.601, 20.554], [2.08, 8.285, 20.885], [-2.074, 8.285, 20.885], [0.003, 4.162, 21.684], [0.003, 10.082, 21.684], [-2.073, 5.967, 22.491], [2.081, 5.967, 22.491], [0.004, 1.808, 22.844], [0.004, 7.728, 22.844], [-2.073, 3.38, 23.567], [2.081, 3.38, 23.567], [0.004, 5.203, 24.162], [0.004, 11.123, 24.162], [-2.072, 7.101, 24.843], [2.082, 7.101, 24.843]]}}, {"contact_face": "(001)", "contact_strains_percent": [-0.2, -5.1], "area_angstrom2": 73.8, "formula": "As41Ga58In18Ti34", "electron_barrier_eV": -0.12, "hole_barrier_eV": 0.64, "interface_energy_J_per_m2": 0.62, "k_mesh": [4, 2, 1], "largest_force_eV_per_angstrom": 0.094, "relaxation_settled": true, "thickest_mixed_layer_angstrom": 1.6, "contact_atoms": 71, "contact_atoms_over_3.6_angstrom_from_the_semiconductors": 47, "structure_from_the_learned_potential": {"lattice_angstrom": [[0.0, 5.92, 0.0], [-12.462, 0.0, 0.0], [-1.567, 2.101, 41.453]], "species": ["Ga", "Ga", "Ga", "Ga", "Ga", "Ga", "Ga", "Ga", "Ga", "Ga", "Ti", "Ti", "Ti", "Ti", "Ti", "Ti", "Ti", "Ti", "Ga", "As", "As", "Ga", "As", "As", "Ga", "As", "Ga", "In", "As", "As", "As", "In", "In", "As", "Ga", "Ga", "Ga", "As", "As", "As", "In", "As", "In", "As", "In", "Ga", "As", "Ga", "As", "Ga", "As", "As", "In", "As", "In", "As", "In", "Ga", "As", "Ga", "As", "Ga", "As", "As", "In", "As", "In", "As", "In", "Ga", "As", "Ga", "As", "Ga", "As", "As", "As", "As", "In", "In", "In", "Ga", "As", "Ga", "Ga", "As", "As", "As", "In", "In", "As", "In", "Ga", "Ti", "Ga", "Ti", "Ga", "Ga", "As", "As", "As", "As", "Ga", "Ti", "Ti", "Ti", "Ti", "Ti", "Ti", "Ti", "Ti", "Ga", "Ga", "Ga", "Ga", "Ga", "Ga", "Ga", "Ga", "Ga", "Ga", "Ti", "Ti", "Ti", "Ti", "Ti", "Ti", "Ti", "Ti", "Ga", "Ga", "Ga", "Ga", "Ga", "Ga", "Ga", "Ga", "Ga", "Ga", "Ga", "Ga", "Ti", "Ti", "Ti", "Ti", "Ti", "Ti", "Ti", "Ti", "Ga", "Ga"], "cartesian_positions_angstrom": [[-8.014, 2.073, -15.653], [-6.709, 4.505, -15.636], [-9.177, 5.604, -15.618], [-10.376, 3.268, -15.608], [-5.473, 0.858, -15.609], [-11.714, 0.807, -15.573], [-4.173, 3.261, -15.574], [-0.541, 4.519, -15.54], [-3.011, 5.636, -15.521], [-1.846, 2.063, -15.514], [-9.934, 1.466, -13.665], [-7.256, 0.552, -13.618], [-8.279, 3.759, -13.631], [-11.069, 4.87, -13.578], [-4.991, 4.812, -13.582], [-2.204, 3.823, -13.471], [-4.004, 1.576, -13.478], [-1.094, 0.47, -13.446], [-12.298, 2.674, -13.444], [-6.186, 2.796, -12.478], [-9.97, 3.3, -11.86], [-8.804, 5.647, -11.594], [-11.366, 0.699, -11.614], [-2.293, 1.977, -11.638], [-3.247, 5.411, -11.561], [-5.724, 0.495, -11.566], [-0.526, 4.713, -11.456], [-6.23, 3.128, -9.674], [-4.041, 4.59, -9.328], [-8.336, 4.724, -9.295], [-0.127, 4.301, -9.118], [-10.333, 3.023, -9.226], [-2.218, 2.77, -9.103], [-6.205, 1.518, -7.434], [-4.241, 5.915, -7.253], [-12.453, 5.898, -7.251], [-8.21, 5.999, -7.223], [-10.36, 1.32, -7.281], [-2.109, 1.204, -7.132], [-8.308, 4.557, -5.193], [-10.385, 2.96, -5.193], [-4.154, 4.557, -5.193], [-6.231, 2.96, -5.193], [-12.462, 4.557, -5.193], [-2.077, 2.96, -5.193], [-8.308, 0.0, -3.116], [-10.385, 1.363, -3.116], [-4.154, 0.0, -3.116], [-6.231, 1.363, -3.116], [-12.462, 0.0, -3.116], [-2.077, 1.363, -3.116], [-8.308, 4.557, -1.038], [-10.385, 2.96, -1.038], [-4.154, 4.557, -1.038], [-6.231, 2.96, -1.038], [-12.462, 4.557, -1.038], [-2.077, 2.96, -1.038], [-8.308, 0.0, 1.038], [-10.385, 1.363, 1.038], [-4.154, 0.0, 1.038], [-6.231, 1.363, 1.038], [-12.462, 0.0, 1.038], [-2.077, 1.363, 1.038], [-8.308, 4.557, 3.116], [-10.385, 2.96, 3.116], [-4.154, 4.557, 3.116], [-6.231, 2.96, 3.116], [-12.462, 4.557, 3.116], [-2.077, 2.96, 3.116], [-8.308, 0.0, 5.193], [-10.385, 1.363, 5.193], [-4.154, 0.0, 5.193], [-6.231, 1.363, 5.193], [-12.462, 0.0, 5.193], [-2.077, 1.363, 5.193], [-4.166, 4.516, 7.211], [-8.347, 4.561, 7.289], [-12.43, 4.564, 7.322], [-6.284, 2.979, 7.25], [-2.047, 2.982, 7.244], [-10.38, 2.904, 7.318], [-4.208, 5.964, 9.166], [-2.099, 1.311, 9.298], [-8.313, 5.819, 9.414], [-12.434, 5.927, 9.407], [-6.28, 1.369, 9.329], [-10.339, 1.358, 9.485], [-4.34, 4.585, 11.231], [-2.316, 2.845, 11.359], [-10.078, 3.124, 11.448], [-12.402, 4.475, 11.482], [-6.345, 2.725, 11.596], [-8.094, 4.915, 11.773], [-5.793, 5.518, 13.113], [-8.007, 1.272, 13.486], [-0.577, 2.872, 13.498], [-3.302, 4.244, 13.65], [-11.846, 5.341, 13.782], [-1.908, 0.764, 13.856], [-10.682, 1.895, 13.984], [-4.918, 1.812, 14.025], [-7.699, 4.671, 14.728], [-1.376, 4.699, 15.603], [-5.478, 3.701, 15.621], [-3.784, 5.944, 15.657], [-9.82, 5.874, 15.68], [-2.68, 2.525, 15.674], [-8.836, 2.626, 15.746], [-6.631, 0.914, 15.753], [-11.514, 3.621, 15.777], [-0.149, 1.088, 15.827], [-3.411, 4.166, 17.693], [-4.586, 1.813, 17.702], [-7.033, 2.929, 17.736], [-2.101, 0.698, 17.728], [-5.742, 5.344, 17.745], [-0.822, 2.932, 17.757], [-9.591, 4.186, 17.775], [-11.927, 5.368, 17.773], [-8.324, 0.671, 17.786], [-10.744, 1.802, 17.786], [-2.689, 2.542, 19.763], [-8.898, 2.536, 19.788], [-3.788, 5.924, 19.752], [-10.024, 5.931, 19.813], [-6.425, 1.077, 19.77], [-0.222, 1.078, 19.765], [-5.321, 3.605, 19.782], [-11.564, 3.61, 19.78], [-1.45, 4.766, 19.791], [-7.666, 4.766, 19.799], [-3.385, 4.17, 21.81], [-9.626, 4.163, 21.803], [-2.097, 0.7, 21.81], [-8.303, 0.703, 21.801], [-5.709, 5.376, 21.805], [-11.972, 5.369, 21.81], [-4.544, 1.806, 21.81], [-10.801, 1.811, 21.806], [-7.015, 2.915, 21.801], [-0.813, 2.916, 21.812], [-2.685, 2.534, 23.862], [-8.894, 2.535, 23.804], [-3.789, 5.924, 23.869], [-10.021, 5.929, 23.804], [-6.417, 1.088, 23.833], [-0.224, 1.075, 23.844], [-5.312, 3.614, 23.835], [-11.566, 3.601, 23.844], [-1.452, 4.762, 23.856], [-7.659, 4.773, 23.79]]}, "structure_relaxed_in_r2scan": {"lattice_angstrom": [[0.0, 5.92, 0.0], [-12.462, 0.0, 0.0], [-1.558, 2.115, 41.468]], "species": ["Ga", "Ga", "Ga", "Ga", "Ga", "Ga", "Ga", "Ga", "Ga", "Ga", "Ti", "Ti", "Ti", "Ti", "Ti", "Ti", "Ti", "Ti", "Ga", "As", "As", "Ga", "As", "As", "Ga", "As", "Ga", "In", "As", "As", "As", "In", "In", "As", "Ga", "Ga", "Ga", "As", "As", "As", "In", "As", "In", "As", "In", "Ga", "As", "Ga", "As", "Ga", "As", "As", "In", "As", "In", "As", "In", "Ga", "As", "Ga", "As", "Ga", "As", "As", "In", "As", "In", "As", "In", "Ga", "As", "Ga", "As", "Ga", "As", "As", "As", "As", "In", "In", "In", "Ga", "As", "Ga", "Ga", "As", "As", "As", "In", "In", "As", "In", "Ga", "Ti", "Ga", "Ti", "Ga", "Ga", "As", "As", "As", "As", "Ga", "Ti", "Ti", "Ti", "Ti", "Ti", "Ti", "Ti", "Ti", "Ga", "Ga", "Ga", "Ga", "Ga", "Ga", "Ga", "Ga", "Ga", "Ga", "Ti", "Ti", "Ti", "Ti", "Ti", "Ti", "Ti", "Ti", "Ga", "Ga", "Ga", "Ga", "Ga", "Ga", "Ga", "Ga", "Ga", "Ga", "Ga", "Ga", "Ti", "Ti", "Ti", "Ti", "Ti", "Ti", "Ti", "Ti", "Ga", "Ga"], "cartesian_positions_angstrom": [[-8.028, 2.062, -15.654], [-6.719, 4.486, -15.638], [-9.19, 5.6, -15.624], [-10.379, 3.262, -15.618], [-5.465, 0.85, -15.613], [-11.719, 0.79, -15.58], [-4.167, 3.238, -15.575], [-0.556, 4.515, -15.561], [-3.023, 5.616, -15.537], [-1.86, 2.023, -15.534], [-9.959, 1.471, -13.661], [-7.268, 0.56, -13.638], [-8.293, 3.764, -13.626], [-11.107, 4.827, -13.598], [-4.977, 4.784, -13.588], [-2.222, 3.798, -13.496], [-4.041, 1.563, -13.432], [-1.122, 0.463, -13.462], [-12.323, 2.646, -13.388], [-6.205, 2.788, -12.438], [-9.926, 3.286, -11.83], [-8.808, 5.685, -11.626], [-11.429, 0.7, -11.653], [-2.343, 1.912, -11.597], [-3.221, 5.377, -11.558], [-5.788, 0.398, -11.58], [-0.522, 4.627, -11.5], [-6.214, 3.16, -9.696], [-4.005, 4.573, -9.304], [-8.303, 4.768, -9.309], [-0.096, 4.29, -9.127], [-10.282, 3.064, -9.199], [-2.181, 2.75, -9.096], [-6.189, 1.531, -7.434], [-4.233, 5.916, -7.253], [-12.442, 5.888, -7.268], [-8.194, 6.01, -7.22], [-10.349, 1.321, -7.277], [-2.095, 1.192, -7.11], [-8.308, 4.557, -5.193], [-10.385, 2.96, -5.193], [-4.154, 4.557, -5.193], [-6.231, 2.96, -5.193], [-12.462, 4.557, -5.193], [-2.077, 2.96, -5.193], [-8.308, 0.0, -3.116], [-10.385, 1.363, -3.116], [-4.154, 0.0, -3.116], [-6.231, 1.363, -3.116], [-12.462, 0.0, -3.116], [-2.077, 1.363, -3.116], [-8.308, 4.557, -1.038], [-10.385, 2.96, -1.038], [-4.154, 4.557, -1.038], [-6.231, 2.96, -1.038], [-12.462, 4.557, -1.038], [-2.077, 2.96, -1.038], [-8.308, 0.0, 1.038], [-10.385, 1.363, 1.038], [-4.154, 0.0, 1.038], [-6.231, 1.363, 1.038], [-12.462, 0.0, 1.038], [-2.077, 1.363, 1.038], [-8.308, 4.557, 3.116], [-10.385, 2.96, 3.116], [-4.154, 4.557, 3.116], [-6.231, 2.96, 3.116], [-12.462, 4.557, 3.116], [-2.077, 2.96, 3.116], [-8.308, 0.0, 5.193], [-10.385, 1.363, 5.193], [-4.154, 0.0, 5.193], [-6.231, 1.363, 5.193], [-12.462, 0.0, 5.193], [-2.077, 1.363, 5.193], [-4.171, 4.528, 7.214], [-8.343, 4.576, 7.274], [-12.426, 4.558, 7.293], [-6.283, 2.983, 7.259], [-2.053, 2.99, 7.249], [-10.371, 2.908, 7.326], [-4.214, 5.956, 9.202], [-2.093, 1.288, 9.268], [-8.281, 5.808, 9.43], [-12.419, 5.924, 9.378], [-6.272, 1.386, 9.328], [-10.339, 1.354, 9.47], [-4.328, 4.536, 11.24], [-2.332, 2.767, 11.362], [-10.1, 3.096, 11.472], [-12.404, 4.493, 11.464], [-6.416, 2.743, 11.592], [-8.153, 4.892, 11.763], [-5.805, 5.418, 13.168], [-7.956, 1.144, 13.467], [-0.61, 2.942, 13.467], [-3.29, 4.236, 13.649], [-11.694, 5.345, 13.738], [-1.921, 0.798, 13.846], [-10.738, 1.885, 13.958], [-4.965, 1.772, 13.954], [-7.665, 4.642, 14.789], [-1.37, 4.733, 15.613], [-5.406, 3.653, 15.576], [-3.757, 5.947, 15.65], [-9.806, 5.883, 15.661], [-2.65, 2.555, 15.67], [-8.867, 2.596, 15.711], [-6.61, 0.908, 15.741], [-11.521, 3.646, 15.757], [-0.176, 1.085, 15.833], [-3.41, 4.158, 17.701], [-4.576, 1.817, 17.698], [-7.013, 2.927, 17.699], [-2.108, 0.715, 17.735], [-5.718, 5.348, 17.732], [-0.808, 2.94, 17.761], [-9.593, 4.178, 17.754], [-11.905, 5.384, 17.769], [-8.319, 0.676, 17.773], [-10.747, 1.808, 17.781], [-2.673, 2.562, 19.77], [-8.872, 2.551, 19.77], [-3.765, 5.917, 19.76], [-10.002, 5.938, 19.816], [-6.439, 1.072, 19.754], [-0.234, 1.072, 19.756], [-5.34, 3.611, 19.774], [-11.564, 3.618, 19.77], [-1.436, 4.772, 19.771], [-7.666, 4.774, 19.786], [-3.394, 4.162, 21.813], [-9.638, 4.152, 21.804], [-2.095, 0.707, 21.811], [-8.3, 0.715, 21.804], [-5.7, 5.388, 21.801], [-11.955, 5.386, 21.812], [-4.545, 1.806, 21.805], [-10.8, 1.816, 21.81], [-7.008, 2.912, 21.799], [-0.798, 2.917, 21.811], [-2.676, 2.549, 23.857], [-8.874, 2.545, 23.824], [-3.77, 5.918, 23.871], [-10.002, 5.934, 23.813], [-6.424, 1.081, 23.848], [-0.248, 1.067, 23.86], [-5.328, 3.616, 23.831], [-11.57, 3.606, 23.857], [-1.447, 4.759, 23.872], [-7.66, 4.777, 23.782]]}}, {"contact_face": "(111)", "contact_strains_percent": [-0.3, -5.9], "area_angstrom2": 49.2, "formula": "As24Ga35In10Ti18", "electron_barrier_eV": -0.34, "hole_barrier_eV": 0.86, "interface_energy_J_per_m2": 0.7, "rough_electron_barriers_at_the_semiconductors_upper_and_lower_faces_from_the_field_in_its_middle_eV": [-0.39, -0.29], "k_mesh": [4, 4, 1], "largest_force_eV_per_angstrom": 0.04, "relaxation_settled": true, "thickest_mixed_layer_angstrom": 0.2, "contact_atoms": 41, "contact_atoms_over_3.6_angstrom_from_the_semiconductors": 23, "structure_from_the_learned_potential": {"lattice_angstrom": [[4.154, 5.92, 0.0], [-4.154, 5.92, 0.0], [0.195, -4.473, 36.274]], "species": ["Ga", "Ti", "Ga", "Ga", "Ga", "Ti", "Ga", "Ti", "Ga", "Ti", "Ga", "As", "Ga", "Ti", "Ga", "As", "As", "As", "In", "In", "Ga", "Ga", "As", "As", "As", "In", "As", "In", "Ga", "As", "Ga", "As", "As", "In", "As", "In", "Ga", "As", "Ga", "As", "As", "In", "As", "In", "Ga", "As", "Ga", "As", "As", "As", "In", "In", "Ga", "Ga", "As", "As", "As", "Ti", "Ga", "As", "Ti", "Ga", "Ti", "Ga", "Ti", "Ti", "Ga", "Ga", "Ti", "Ga", "Ga", "Ga", "Ti", "Ga", "Ti", "Ga", "Ti", "Ga", "Ti", "Ga", "Ga", "Ga", "Ti", "Ga", "Ti", "Ga", "Ti"], "cartesian_positions_angstrom": [[-1.531, 7.874, -15.682], [-2.137, 5.219, -15.432], [1.087, 8.5, -15.147], [0.302, 5.843, -14.827], [-0.63, 3.101, -14.539], [2.531, 6.575, -13.716], [1.844, 3.756, -13.753], [-3.175, 7.045, -13.611], [0.189, 10.358, -13.385], [-0.528, 7.669, -13.107], [-1.457, 4.99, -12.789], [1.587, 8.388, -11.952], [0.876, 5.473, -11.864], [-0.026, 2.892, -11.742], [3.746, 6.064, -11.34], [-2.146, 7.095, -11.184], [0.102, 4.614, -9.504], [-0.05, 10.556, -9.33], [2.053, 8.978, -9.356], [-2.036, 8.884, -9.212], [0.022, 5.901, -7.279], [-0.022, 11.845, -7.24], [2.074, 7.318, -7.328], [-2.069, 7.228, -7.232], [0.0, 10.478, -5.193], [-2.077, 8.88, -5.193], [0.0, 4.557, -5.193], [-2.077, 2.96, -5.193], [-4.154, 5.92, -3.116], [-2.077, 7.283, -3.116], [0.0, 5.92, -3.116], [2.077, 7.283, -3.116], [0.0, 10.478, -1.038], [-2.077, 8.88, -1.038], [0.0, 4.557, -1.038], [-2.077, 2.96, -1.038], [-4.154, 5.92, 1.038], [-2.077, 7.283, 1.038], [0.0, 5.92, 1.038], [2.077, 7.283, 1.038], [0.0, 10.478, 3.116], [-2.077, 8.88, 3.116], [0.0, 4.557, 3.116], [-2.077, 2.96, 3.116], [-4.154, 5.92, 5.193], [-2.077, 7.283, 5.193], [0.0, 5.92, 5.193], [2.077, 7.283, 5.193], [0.016, 4.495, 7.207], [-0.043, 10.51, 7.3], [2.037, 8.945, 7.194], [-2.066, 8.806, 7.352], [-0.09, 5.877, 9.196], [0.188, 11.9, 9.328], [2.007, 7.293, 9.308], [-1.996, 7.414, 9.605], [0.131, 4.245, 11.14], [2.125, 5.755, 11.323], [0.863, 8.192, 11.426], [0.249, 10.519, 11.488], [-1.937, 8.816, 11.892], [-0.643, 6.596, 12.667], [-1.636, 4.005, 12.95], [2.114, 7.292, 13.411], [1.05, 4.8, 13.736], [-0.381, 11.208, 13.934], [0.382, 2.084, 13.908], [-1.328, 8.731, 14.545], [-2.059, 6.108, 14.866], [1.167, 9.379, 15.171], [0.351, 6.703, 15.426], [-0.533, 3.988, 15.668], [2.773, 7.274, 16.001], [2.107, 4.67, 16.27], [1.123, 2.198, 16.755], [0.379, 11.291, 16.918], [-0.376, 8.549, 17.19], [-1.345, 6.059, 17.595], [-2.021, 3.445, 17.883], [1.237, 6.708, 18.195], [0.377, 4.059, 18.473], [-0.47, 1.371, 18.702], [2.803, 4.633, 18.956], [-2.034, 7.937, 19.354], [-3.018, 5.418, 19.709], [0.371, 8.601, 19.996], [-0.384, 5.918, 20.254]]}, "structure_relaxed_in_r2scan": {"lattice_angstrom": [[4.154, 5.92, 0.0], [-4.154, 5.92, 0.0], [0.192, -4.405, 36.251]], "species": ["Ga", "Ti", "Ga", "Ga", "Ga", "Ti", "Ga", "Ti", "Ga", "Ti", "Ga", "As", "Ga", "Ti", "Ga", "As", "As", "As", "In", "In", "Ga", "Ga", "As", "As", "As", "In", "As", "In", "Ga", "As", "Ga", "As", "As", "In", "As", "In", "Ga", "As", "Ga", "As", "As", "In", "As", "In", "Ga", "As", "Ga", "As", "As", "As", "In", "In", "Ga", "Ga", "As", "As", "As", "Ti", "Ga", "As", "Ti", "Ga", "Ti", "Ga", "Ti", "Ti", "Ga", "Ga", "Ti", "Ga", "Ga", "Ga", "Ti", "Ga", "Ti", "Ga", "Ti", "Ga", "Ti", "Ga", "Ga", "Ga", "Ti", "Ga", "Ti", "Ga", "Ti"], "cartesian_positions_angstrom": [[-1.504, 7.848, -15.681], [-2.064, 5.202, -15.437], [1.14, 8.484, -15.134], [0.375, 5.841, -14.841], [-0.591, 3.071, -14.542], [2.542, 6.591, -13.634], [1.871, 3.736, -13.764], [-3.148, 7.024, -13.587], [0.219, 10.368, -13.388], [-0.486, 7.665, -13.114], [-1.422, 4.956, -12.815], [1.572, 8.426, -11.912], [0.904, 5.475, -11.865], [-0.033, 2.835, -11.755], [3.748, 6.036, -11.313], [-2.136, 7.081, -11.161], [0.084, 4.661, -9.49], [-0.034, 10.548, -9.308], [2.097, 8.974, -9.349], [-2.062, 8.91, -9.223], [0.015, 5.909, -7.281], [-0.031, 11.857, -7.246], [2.062, 7.319, -7.301], [-2.076, 7.242, -7.233], [0.0, 10.478, -5.193], [-2.077, 8.88, -5.193], [0.0, 4.557, -5.193], [-2.077, 2.96, -5.193], [-4.154, 5.92, -3.116], [-2.077, 7.283, -3.116], [0.0, 5.92, -3.116], [2.077, 7.283, -3.116], [0.0, 10.478, -1.038], [-2.077, 8.88, -1.038], [0.0, 4.557, -1.038], [-2.077, 2.96, -1.038], [-4.154, 5.92, 1.038], [-2.077, 7.283, 1.038], [0.0, 5.92, 1.038], [2.077, 7.283, 1.038], [0.0, 10.478, 3.116], [-2.077, 8.88, 3.116], [0.0, 4.557, 3.116], [-2.077, 2.96, 3.116], [-4.154, 5.92, 5.193], [-2.077, 7.283, 5.193], [0.0, 5.92, 5.193], [2.077, 7.283, 5.193], [0.006, 4.5, 7.196], [-0.047, 10.509, 7.271], [2.032, 8.942, 7.199], [-2.074, 8.806, 7.36], [-0.105, 5.859, 9.22], [0.151, 11.926, 9.299], [1.99, 7.266, 9.266], [-2.019, 7.418, 9.59], [0.142, 4.241, 11.153], [2.167, 5.753, 11.318], [0.861, 8.209, 11.371], [0.298, 10.584, 11.45], [-1.853, 8.864, 11.844], [-0.609, 6.602, 12.652], [-1.71, 4.052, 12.96], [2.124, 7.322, 13.378], [1.07, 4.803, 13.728], [-0.348, 11.22, 13.877], [0.4, 2.104, 13.872], [-1.303, 8.762, 14.517], [-2.039, 6.154, 14.857], [1.173, 9.429, 15.195], [0.37, 6.726, 15.398], [-0.538, 4.004, 15.626], [2.778, 7.299, 15.978], [2.137, 4.692, 16.248], [1.131, 2.231, 16.691], [0.404, 11.313, 16.904], [-0.35, 8.567, 17.178], [-1.339, 6.094, 17.568], [-1.98, 3.478, 17.868], [1.276, 6.752, 18.19], [0.405, 4.082, 18.441], [-0.44, 1.403, 18.66], [2.814, 4.676, 18.91], [-2.011, 7.979, 19.325], [-2.999, 5.45, 19.692], [0.399, 8.637, 19.991], [-0.347, 5.97, 20.216]]}}], "notes_on_the_results": {"notes": ["at electron barriers under 0.17 eV the Fermi level is inside r²SCAN's own conduction band, whose electrons may hold the barrier up", "in 1 of its 3 cells the two crystals have mixed, so the interface isn't abrupt: the barrier there is that of the mixed layer found, and not of the contact's own crystal and face, and the interface energy includes the heat of that reaction, as far as this thin cell and short search let it go", "the search could add or remove atoms at the chemical potentials given, as if from a reservoir, and the interface energy includes what that gained; had the two crystals been their only source, with pure elements left over or the alloy's proportions shifted, the same cells would give 1.03 J/m², or less if those elements reacted in turn", "the calculated gap is 0.2 to 0.4 eV narrower than the measured one"]}, "run_times": ["structure search with the learned potential PET-MAD, 5 runs (87 to 189 atoms): 580 to 1,040 s each on 16 vCPUs (AMD EPYC, Intel Xeon).", "r²SCAN relaxation in our DFT code, 3 runs (87 to 151 atoms): 67 to 211 s each on 16 vCPUs (AMD EPYC).", "r²SCAN single point in our DFT code (102 atoms): 401 s on 16 vCPUs (AMD EPYC).", "r²SCAN single point in our DFT code, 2 runs (87 to 151 atoms): 112 to 201 s each on 16 vCPUs (AMD EPYC, Intel Xeon)."]}